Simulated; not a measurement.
{"formula": "VIrP", "space_group": "Pnma", "property": "relaxed structure and formation energy", "method": {"name": "r²SCAN", "program": "our DFT code", "known_error": "On compounds other than oxides and halides in our tests, it missed measured formation enthalpies by 0.06 eV per atom and volumes by 1.6% on average. Its competing phases and elements may have used any of our builds. Put on one zero, their energies agreed within 0.13 meV per atom in nine of ten, but about one magnetic run in fifty ended in another state."}, "notes": ["A learned potential took the relaxation's first steps, and DFT finished it. No distortion of lower symmetry was looked for, except any that an order of spins or orbitals brings, so the crystal may be unstable against one.", "The values with spin–orbit coupling rest on a further run, with no atom moved and the spins started along c. All the others leave it out. In our tests on six compounds, our DFT code and VASP differed by 0.01 eV per atom on average in the coupling's effect on the formation energy.", "The hull is built from a list of measured and predicted phases of these elements, in the same method. Most of those were relaxed by a learned potential and then loosely by DFT, which in a few left the potential's cell as it was.", "In our tests the cohesive energies of 22 transition metals missed by 0.4 eV per atom on average, and a compound carries its elements' errors in proportion.", "The formation energy is relative to bcc V, fcc Ir and black P (measured enthalpies usually start from red P or else from white P, which lies higher).", "Our list of phases has no other structure of this formula, so none was compared.", "r²SCAN can choose the wrong magnetic order, or give one to a crystal that really has none."], "caution": "Some of these results are doubtful; see the notes after them.", "values": {"formation_energy_eV_per_atom": -0.813, "energy_above_hull_meV_per_atom": 0, "cohesive_energy_eV_per_atom": 5.87, "band_gap_eV": 0.28, "gap_is_direct": false, "least_direct_gap_eV": 0.39, "density_g_per_cm3": 11.23, "volume_Å3_per_atom": 13.51, "magnetic_order": "antiferromagnetic", "kind_of_order_is_decided_in_this_method": true, "net_moment_μB_per_formula_unit": 0.0, "formation_energy_with_spin_orbit_eV_per_atom": -0.798, "band_gap_with_spin_orbit_eV": 0.25, "dimensions_of_bonding": 3, "is_polar": false, "nearest_neighbours_Å": {"Ir–P": 2.28, "V–P": 2.47}, "neighbours": {"V": "5 P (1 at 2.47, 2 at 2.60 and 2 at 2.72 Å), 6 Ir (2 at 2.84, 2 at 2.85 and 2 at 2.87 Å) and 4 V (2 at 3.03 and 2 at 3.29 Å)", "Ir": "4 P (1 at 2.28, 2 at 2.37 and 1 at 2.42 Å), 2 Ir at 2.77 Å and 6 V (2 at 2.84, 2 at 2.85 and 2 at 2.87 Å) [IrP₄ tetrahedron, angles 99 to 117°]", "P": "4 Ir (1 at 2.28, 2 at 2.37 and 1 at 2.42 Å) and 5 V (1 at 2.47, 2 at 2.60 and 2 at 2.72 Å)"}, "lowest_mixture_of_other_formulas": [{"formula": "V4P3", "space_group": "Cmcm", "share_of_atoms": 0.432, "formation_energy_eV_per_atom": -0.933, "structure_is_from": "the Materials Project"}, {"formula": "VIr3", "space_group": "P6_3/mmc", "share_of_atoms": 0.346, "formation_energy_eV_per_atom": -0.554, "structure_is_from": "the Materials Project"}, {"formula": "IrP2", "space_group": "P2_1/c", "share_of_atoms": 0.222, "formation_energy_eV_per_atom": -0.829, "structure_is_from": "the Materials Project"}], "energy_above_that_mixture_meV_per_atom": -34}, "structure": {"cell": {"a": 6.172, "b": 3.767, "c": 6.973}, "sites": [["V", "4c", 0.028, 0.25, 0.1685], ["Ir", "4c", 0.1464, 0.25, 0.5666], ["P", "4c", 0.2585, 0.25, 0.8782]], "relaxed_in": "r²SCAN", "before_relaxation": {"source": "a calculated one from the Alexandria database", "space_group": "Pnma", "cell": {"a": 6.064, "b": 3.803, "c": 7.011}, "sites": [["V", "4c", 0.0278, 0.25, 0.1676], ["Ir", "4c", 0.144, 0.25, 0.5699], ["P", "4c", 0.2477, 0.25, 0.884]]}}, "notes_on_the_results": {"notes": ["Through its 5 P, V shares edges with 6 V and 6 Ir, and corners with 8 V (V–P–V 136 to 140°) and 8 Ir. Through its 4 P, Ir shares edges with 6 V and 2 Ir, and corners with 8 V and 8 Ir (Ir–P–Ir 105 to 127°).", "The VIr₃ in the mixture lies 19 meV per atom below a measured form, which is in space group Pm-3m (COD 1538096).", "The relaxed crystal is itself among the listed phases, one built by analogy with a form of VCoP.", "The band gap is indirect, from a point near k = (0, 0.1, 0) to a point near k = (0.5, 0.25, 0). The least direct gap lies at a point near k = (0, 0.1, 0). Here k is in the reciprocal axes of the conventional cell.", "Spin–orbit coupling changes the gap by at most a third, and on average narrows the direct gaps by under a third of the least one, so the bands are taken not to be inverted by it.", "Calculated moments can open a gap as narrow as this crystal's in one that is really a metal, as r²SCAN's do in TaSe₂, though a real gap may also be wider."]}, "run_times": {"relaxation_and_ground_state": ["The learned potential PET-OMat, first guess at the structure, which DFT may not use (12 atoms): 9 s on 4 vCPUs (AMD EPYC).", "Our DFT code, r²SCAN single point, 5 runs (12 atoms): from 8 s (280 k-points, light settings) to 35 s (224 k-points, spin-polarised) on 4 vCPUs (AMD EPYC), summing to 78 s.", "Our DFT code, r²SCAN single point, 26 runs (spin-polarised): from 6 s (12 atoms, 320 k-points, light settings) to 42 s (24 atoms, 189 k-points, light settings) on 16 vCPUs (AMD EPYC), summing to 6.9 min.", "Our DFT code, r²SCAN relaxation, 5 runs (12 atoms, spin-polarised): from 11 s (120 k-points, 7 steps) to 29 s (240 k-points, 8 steps) on 16 vCPUs (AMD EPYC), summing to 92 s.", "Our DFT code, r²SCAN single point with band energies, 3 runs (12 atoms, 224 k-points, spin-polarised): from 15 s (bands at 20 k-points) to 31 s (bands at 162 k-points) on 16 vCPUs (AMD EPYC), summing to 61 s.", "Our DFT code, r²SCAN single point with band energies (12 atoms, 72 k-points, bands at 15 k-points, spin-polarised): 21 s on 4 vCPUs (AMD EPYC).", "Our DFT code, r²SCAN+SOC single point with band energies, 2 runs (12 atoms, 72 k-points): 16 s (bands at 15 k-points) and 21 s (with a search for the band edges over many further k-points) on 16 vCPUs (AMD EPYC).", "Together these used 2.8 vCPU-hours."]}}